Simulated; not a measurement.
{"formula": "Hf2Ni9Cu", "space_group": "P4/mmm", "property": "plasma frequency and Fermi velocity", "method": {"name": "r²SCAN", "program": "The DFT code and BoltzTraP2 26.3.1", "known_error": "In our tests on 28 metals, its plasma frequencies missed the measured ones by 13% in the median and were mostly too high, most of all in the magnets Fe and FeSn, at 1.7 and 2.6 times the measured."}, "notes": ["BoltzTraP2 interpolated the bands from 140 irreducible k-points. The sums over the Fermi surface are at 300 K, without spin–orbit coupling. The plasma frequency is Drude's, unscreened. All electrons are taken to have one mean free path λ, which isn't calculated. Correlations that make electrons heavier are left out.", "These are the figures of the magnetic order that is given, and can change much with that order.", "The remaining notes are on the crystal's structure and ground state.", "r²SCAN can give a metal moments that are too large, or that the real one lacks, and can choose the wrong order."], "structure": {"cell": {"a": 3.659, "c": 10.744}, "sites": [["Hf", "2g", 0, 0, 0.3247], ["Ni", "1c", 0.5, 0.5, 0], ["Ni", "2e", 0, 0.5, 0.5], ["Ni", "2h", 0.5, 0.5, 0.329], ["Ni", "4i", 0, 0.5, 0.1538], ["Cu", "1a", 0, 0, 0]], "relaxed_in": "r²SCAN", "starting_structure": "a calculated one from the Alexandria database"}, "values": {"plasma_frequency_eV": 2.97, "rms_fermi_velocity_1e5_m_per_s": 2.79, "resistivity_times_mean_free_path_1e-16_ohm_m2": 17.5, "lowest_plasma_frequency_eV": 2.0, "highest_plasma_frequency_eV": 3.35, "resistivity_times_mean_free_path_along_best_axis_1e-16_ohm_m2": 13.6, "resistivity_times_mean_free_path_along_worst_axis_1e-16_ohm_m2": 41.1, "spin_polarisation_of_current_percent": 6}, "ground_state": {"method": "r²SCAN", "program": "dft", "energy_above_hull_meV_per_atom": 58, "magnetic_order": "ferromagnetic"}, "notes_on_the_results": {"notes": ["The plasma frequency is 3.35 eV in the ab plane and 2.00 along c, with a root mean square of 2.97.", "The resistivity times λ is 13.6 × 10⁻¹⁶ Ω m² in the ab plane and 41.1 along c, with a harmonic mean of 17.5.", "The mean plasma frequency is 2.16 eV for the majority spin and 2.04 eV for the minority spin, which add in squares. In these sums the two spins have 0.13 and 0.39 states per eV and atom, with root-mean-square velocities of 4.03 and 2.22 × 10⁵ m/s. With one relaxation time, the current's spin polarisation is 6%, in favour of the majority spin."]}, "run_times": {"this_property": ["r²SCAN single point with band energies, 3 runs (12 atoms, 784 k-points, spin-polarised): from 33 s (bands at 60 k-points) to 72 s (bands at 320 k-points) on 16 vCPUs (Intel Xeon), summing to 2.4 min.", "BoltzTraP2, band interpolation and Boltzmann transport, 2 runs (12 atoms): 7 s (19 bands, 60 irreducible k-points) and 7 s (20 bands, 140 irreducible k-points) on 4 vCPUs (AMD EPYC).", "Together these used 40 vCPU-minutes."]}}